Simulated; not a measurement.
{"formula": "Mn3SnCl8", "space_group": "R-3m", "property": "relaxed structure and formation energy", "method": {"name": "r²SCAN+U+rVV10 (U = 1.7 eV on Mn)", "program": "dft", "known_error": "On oxides and halides with a U in our tests, it missed measured formation enthalpies by 0.03 eV per atom and volumes by 2% on average. Its competing phases and elements may have used any of our builds. Put on one zero, their energies agreed within 0.13 meV per atom in nine of ten, but about one magnetic run in fifty ended in another state."}, "notes": ["A learned potential took the relaxation's first steps, and DFT finished it. No distortion of lower symmetry was looked for, except any that an order of spins or orbitals brings, so the crystal may be unstable against one.", "The values with spin–orbit coupling rest on a further run, with no atom moved and the spins started along c. All the others leave it out.", "The hull is built from a list of measured and predicted phases of these elements, in the same method. Most of those were relaxed by a learned potential and then loosely by DFT, which in a few left the potential's cell as it was.", "The energies of the metals with a U, and of O₂, F₂ and Cl₂, each have a shift that is fitted to measured formation enthalpies.", "A label such as Cl1 counts that element's sites, in the structure's order.", "The formation energy is relative to Mn's fitted energy, grey Sn and Cl₂'s fitted energy.", "Our list of phases has no other structure of this formula, so none was compared.", "Its gap is called direct or indirect in the zone of the magnetic cell, which is twice as large as the crystal's primitive cell and folds its bands.", "In our tests on five chlorides and bromides, the gap in r²SCAN with a U was up to 1.5 eV too narrow.", "r²SCAN+U+rVV10 can choose the wrong magnetic order, or give one to a crystal that really has none."], "caution": "Some of these results are doubtful; see the notes after them.", "values": {"formation_energy_eV_per_atom": -1.465, "energy_above_hull_meV_per_atom": 47, "band_gap_eV": 3.33, "gap_is_direct": false, "least_direct_gap_eV": 3.43, "density_g_per_cm3": 3.19, "volume_Å3_per_atom": 24.61, "magnetic_order": "antiferromagnetic", "kind_of_order_is_decided_in_this_method": false, "net_moment_μB_per_formula_unit": 0.0, "formation_energy_with_spin_orbit_eV_per_atom": -1.461, "band_gap_with_spin_orbit_eV": 3.32, "dimensions_of_bonding": 2, "is_polar": false, "nearest_neighbours_Å": {"Mn–Cl": 2.55, "Sn–Cl": 2.79}, "neighbours": {"Mn": "6 Cl (4 at 2.55 and 2 at 2.62 Å) [MnCl₆ octahedron, angles 84 to 96°]", "Sn": "6 Cl at 2.79 Å [SnCl₆ octahedron, angles 83 to 97°]", "Cl1": "3 Mn at 2.62 Å", "Cl2": "2 Mn at 2.55 Å and 1 Sn at 2.79 Å"}, "shortest_distances_of_other_pairs_Å": {"Mn–Mn": 3.84, "Mn–Sn": 3.84}, "lowest_mixture_of_other_formulas": [{"formula": "MnCl2", "space_group": "R-3m", "share_of_atoms": 0.75, "formation_energy_eV_per_atom": -1.635, "structure_is_from": "the Materials Project"}, {"formula": "SnCl2", "space_group": "Pnma", "share_of_atoms": 0.25, "formation_energy_eV_per_atom": -1.144, "structure_is_from": "the Materials Project"}], "energy_above_that_mixture_meV_per_atom": 47}, "structure": {"cell": {"a": 7.689, "c": 17.307}, "sites": [["Mn", "9d", 0.5, 0, 0.5], ["Sn", "3b", 0, 0, 0.5], ["Cl", "6c", 0, 0, 0.2467], ["Cl", "18h", 0.1521, 0.8479, 0.0856]], "relaxed_in": "r²SCAN+U+rVV10 (U = 1.7 eV on Mn)", "before_relaxation": {"source": "a calculated one from the Alexandria database", "space_group": "C2/m", "cell": {"a": 13.385, "b": 7.728, "c": 7.85, "beta": 125.44}, "sites": [["Mn", "2a", 0, 0, 0], ["Mn", "4e", 0.25, 0.25, 0], ["Sn", "2b", 0, 0.5, 0], ["Cl", "4i", 0.2392, 0, 0.2135], ["Cl", "4i", 0.2441, 0, 0.7795], ["Cl", "8j", 0.0154, 0.2287, 0.7794]]}}, "notes_on_the_results": {"notes": ["The crystal's relaxation began in space group C2/m with 12 atoms in the primitive cell, and ended within 0.03 Å of the higher symmetry of space group R-3m.", "Through its 6 Cl, Mn shares edges with 4 Mn and 2 Sn. Through its 6 Cl, Sn shares edges with 6 Mn.", "The strongest bonds, judged by their lengths, form layers, and the shortest contact between those is Cl–Cl at 3.59 Å.", "The magnetic order is undecided, since the lowest states are too close to rank with confidence.", "The gap depends on the order: in r²SCAN+U+rVV10 and on the same k-points, another state, with a net moment of 15.0 μB per formula unit, has a gap that is 0.10 eV narrower.", "Occupations of the d shells' natural orbitals, out of 1 for each spin, with U = 1.7 eV on Mn: Mn, majority 1.00 × 5 and minority 0.09 × 2, 0.03, 0.02 × 2."]}, "run_times": {"relaxation_and_ground_state": ["The learned potential PET-OMat, first guess at the structure, which DFT may not use (12 atoms): 7 s on 4 vCPUs (Intel Xeon).", "r²SCAN+U+rVV10 single point, 4 runs (12 atoms, spin-polarised): from 9 s (36 k-points, light settings) to 20 s (3×3×3 k-mesh) on 4 vCPUs, summing to 57 s.", "r²SCAN+U+rVV10 single point, 11 runs (spin-polarised, light settings): from 4 s (24 atoms, 18 k-points) to 19 s (24 atoms, 24 k-points) on 16 vCPUs, summing to 1.8 min.", "r²SCAN+U+rVV10 relaxation, 7 runs (spin-polarised): from 8 s (12 atoms, 3×3×3 k-mesh, 8 steps) to 24 s (24 atoms, 72 k-points, 2 steps) on 16 vCPUs, summing to 96 s.", "r²SCAN+U+rVV10 single point with band energies, 4 runs (24 atoms, spin-polarised): from 7 s (15 k-points, bands at 11 k-points) to 58 s (72 k-points, bands at 61 k-points) on 16 vCPUs, summing to 2.3 min.", "r²SCAN+U+rVV10+SOC single point with band energies (24 atoms, 15 k-points, bands at 11 k-points): 18 s on 16 vCPUs (AMD EPYC).", "Together these used 1.7 vCPU-hours."]}}